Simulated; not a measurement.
{"formula": "Mg2Ir5CuB2", "space_group": "P4/mbm", "property": "Bader charges", "method": {"name": "r²SCAN, with Bader's analysis of the density", "program": "our DFT code", "known_error": "In our tests on over 100 crystals, our DFT code's and VASP's mean charges of an element differed by 0.01 e in the median, and by about 0.3 e at most, in perchlorates, where our DFT code's match a calculation with all the electrons."}, "notes": ["A Bader charge is not an oxidation state: in a salt it's usually smaller, and in an alloy it also counts how the atoms share the space.", "Our own script averages the atoms' charges, and gives any maximum of the density on a bond between two like atoms of a non-metal or metalloid to those atoms.", "Electrons between the atoms, as in an electride, count as an atom's unless the density has a maximum there.", "The values leave out spin–orbit coupling."], "values": {"mean_charges_e": {"Mg": 1.66, "Ir": -0.78, "Cu": 0.2, "B": 0.18}, "mean_basin_volumes_Å3": {"Mg": 5.0, "Ir": 18.9, "Cu": 10.1, "B": 6.2}}, "structure": {"cell": {"a": 9.352, "c": 2.909}, "sites": [["Mg", "4g", 0.1767, 0.6767, 0], ["Ir", "2c", 0, 0.5, 0.5], ["Ir", "8j", 0.0705, 0.2144, 0.5], ["Cu", "2a", 0, 0, 0], ["B", "4g", 0.3722, 0.8722, 0]], "relaxed_in": "r²SCAN", "starting_structure": "a calculated one from the Open Quantum Materials Database"}, "ground_state": {"method": "r²SCAN", "program": "our DFT code", "energy_above_hull_meV_per_atom": 0, "magnetic_order": "none"}, "notes_on_the_results": {"notes": ["The remaining notes are on the crystal's structure and ground state.", "Spin–orbit coupling takes the ground state's density of states at the Fermi level from 0.38 to 0.46 per eV per atom."]}, "run_times": {"this_property": ["Our DFT code, r²SCAN single point with Bader charges (20 atoms, 352 k-points): 25 s on 16 vCPUs (AMD EPYC)."]}}